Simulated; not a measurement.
{"formula": "SrSnOSe", "space_group": "Pnma", "property": "large polarons", "method": {"name": "r²SCAN+rVV10, by Fröhlich's model and Feynman's solution of it, from the band masses, the Born charges and the vibrations at Γ, with the response to a field in r²SCAN", "program": "dft", "known_error": "In our tests on six simple semiconductors and halides, the electrons' coupling lay within 20% of the value that follows from measurements in five (listed by Devreese, arXiv:cond-mat/0004497) and was half of it in CuCl (whose measured phonon we took from memory), and holes, edges of d or f bands and compounds of Pb, Bi or Po weren't tested."}, "notes": ["Spin–orbit coupling is left out. Where an edge is made of the levels of Sn or Se, other than s levels, it can change that carrier's mass severalfold, and the other values change with the mass.", "Masses are in electron masses, at the polar phonons' energy from each band edge, and α is the Fröhlich coupling. The model leaves out short-range forces, which can trap a carrier whatever its α.", "Here k is in the reciprocal vectors of the cell that is given.", "The remaining notes are on the crystal's structure and ground state.", "The gap in r²SCAN+rVV10 is typically 20 to 30% too narrow, by our tests."], "structure": {"cell": {"a": 7.417, "b": 3.99, "c": 12.97}, "sites": [["Sr", "4c", 0.1883, 0.25, 0.0623], ["Sn", "4c", 0.1815, 0.25, 0.7917], ["O", "4c", 0.4944, 0.25, 0.5951], ["Se", "4c", 0.123, 0.25, 0.3866]], "relaxed_in": "r²SCAN+rVV10", "starting_structure": "a calculated one from the Open Quantum Materials Database"}, "values": {"electron_frohlich_coupling": 1.34, "electron_polaron_binding_meV": 34, "electron_polaron_mass_m_e": 0.38, "hole_frohlich_coupling": 2.01, "hole_polaron_binding_meV": 53, "hole_polaron_mass_m_e": 1.2, "mean_longitudinal_polar_phonon_meV": 25}, "ground_state": {"method": "r²SCAN+rVV10", "program": "dft", "energy_above_hull_meV_per_atom": 116, "magnetic_order": "none"}, "notes_on_the_results": {"notes": ["ε∞ is 6.24 and ε₀ is 14.2, and 1/ε∞ − 1/ε₀, as a mean over directions, is 0.0906. The longitudinal polar modes that screen most lie between 8 and 71 meV. One mean stands for them only roughly.", "Electrons, at Γ: the conductivity mass is 0.29, and α uses ⟨√m⟩² = 0.34. Summed over the polar modes, α is 1.34, and with a mean phonon of 25 meV the length √(ħ/2mω) is 21.3 Å. The polaron is bound by 34.2 meV, and its mass is 0.38. With the band's anisotropy, the coupling is taken to add to the polaron's mass as α = 1.54 would in a round band. By direction and band, the masses run from about 0.14 to 0.73 or more, so one mass stands for them only roughly. Another valley at a point near k = (0.28, 0.39, 0.02), 0.06 eV further from the gap, is left out.", "Holes, at Γ: the conductivity mass is 0.71, and α uses ⟨√m⟩² = 0.86. Summed over the polar modes, α is 2.01, and with a mean phonon of 26 meV the length √(ħ/2mω) is 13.2 Å. The polaron is bound by 52.7 meV, and its mass is 1.2. With the band's anisotropy, the coupling is taken to add to the polaron's mass as α = 2.71 would in a round band. By direction and band, the masses run from about 0.32 to 2.3 or more, so one mass stands for them only roughly."]}, "run_times": {"this_property": ["r²SCAN+rVV10 finite-difference Γ-point phonons with their ground state (16 atoms, 48 k-points): 2.4 min on 16 vCPUs (Intel Xeon).", "r²SCAN DFPT permittivity and Born charges with their ground state (16 atoms, 48 k-points, further k-points of its own for the field's response): 56 s on 16 vCPUs (AMD EPYC).", "r²SCAN+rVV10 single point with band energies, 3 runs (16 atoms, 24 k-points): from 9 s (bands at 25 k-points) to 33 s (bands at 56 k-points) on 16 vCPUs (Intel Xeon), summing to 56 s.", "r²SCAN+rVV10 single point with band energies, 4 runs (16 atoms, 24 k-points): from 17 s (bands at 6 k-points) to 23 s (bands at 8 k-points) on 4 vCPUs (Intel Xeon), summing to 80 s.", "Together these used 73 vCPU-minutes."]}}